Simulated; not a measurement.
{"formula": "AgHg2BS4", "space_group": "Pmn2_1", "property": "Seebeck coefficient against doping and temperature", "of": {"carriers": "holes"}, "method": {"name": "Boltzmann equation at a constant relaxation time, on r²SCAN's bands with spin–orbit coupling", "program": "The DFT code and BoltzTraP2 26.3.1", "known_error": "In our tests on 18 doped crystals with gaps under 1 eV in r²SCAN, it missed 76 measured coefficients by 24 μV/K in the median, and nine in ten by under 100."}, "notes": ["BoltzTraP2 interpolated the bands from 143 k-points that symmetry leaves distinct, and misses further points near the edges by about 2 meV.", "Each mass is that of one parabolic band with as many holes and the same conductivity or Seebeck coefficient. Those are of the holes alone, and count the undoped crystal's own among them.", "The values without an axis are for grains of all orientations side by side.", "While one sign of carrier conducts, the coefficient depends on how the relaxation time changes with energy, and not on its length. The second set of values has scattering in proportion to the density of states, which in doped crystals missed measurements by more, nearly always falling short, and sometimes had the wrong sign.", "Doping only moves the Fermi level in the static crystal's bands, which is crude at 10²¹ per cm³. Phonon drag and polarons are left out, and whether the crystal can be so doped or so heated isn't calculated.", "The remaining notes are on the crystal's structure and ground state.", "r²SCAN puts Cu's and Ag's filled d levels too high, so such a compound's gap is typically 0.6 to 1.1 eV too narrow, and can close."], "caution": "Some of these results are doubtful; see the notes after them.", "values": {"net_doping_per_cm3": [1e+18, 1e+19, 1e+20, 1e+21], "seebeck_coefficient_microvolt_per_K": {"300 K": [566, 370, 190, 67], "600 K": [681, 484, 291, 126], "900 K": [514, 546, 353, 172]}, "seebeck_coefficient_with_scattering_by_density_of_states_microvolt_per_K": {"300 K": [489, 293, 118, 8], "600 K": [589, 396, 204, 45], "900 K": [-560, 339, 265, 89]}, "seebeck_coefficient_by_axis_microvolt_per_K": {"a": {"300 K": [593, 396, 210, 56], "600 K": [686, 488, 292, 117], "900 K": [491, 546, 352, 170]}, "b": {"300 K": [543, 347, 169, 65], "600 K": [665, 467, 276, 122], "900 K": [557, 536, 342, 165]}, "c": {"300 K": [580, 384, 203, 79], "600 K": [698, 500, 307, 139], "900 K": [488, 558, 364, 180]}}, "conductivity_over_relaxation_time_1e18_per_ohm_m_s": {"300 K": [0.023, 0.23, 2.2, 16], "600 K": [0.018, 0.17, 1.7, 13], "900 K": [0.016, 0.13, 1.3, 11]}, "conductivity_over_relaxation_time_by_axis_1e18_per_ohm_m_s": {"a": {"300 K": [0.017, 0.17, 1.8, 15], "600 K": [0.015, 0.15, 1.5, 11], "900 K": [0.014, 0.11, 1.1, 9.0]}, "b": {"300 K": [0.033, 0.32, 2.8, 17], "600 K": [0.021, 0.21, 2.0, 14], "900 K": [0.017, 0.15, 1.4, 11]}, "c": {"300 K": [0.019, 0.19, 1.9, 17], "600 K": [0.017, 0.17, 1.6, 14], "900 K": [0.016, 0.13, 1.3, 11]}}, "undoped_seebeck_coefficient_microvolt_per_K": {"600 K": -654, "900 K": -453}, "undoped_seebeck_coefficient_with_scattering_by_density_of_states_microvolt_per_K": {"600 K": -791, "900 K": -509}, "undoped_seebeck_coefficient_by_axis_microvolt_per_K": {"a": {"600 K": -674, "900 K": -465}, "b": {"600 K": -579, "900 K": -415}, "c": {"600 K": -693, "900 K": -471}}, "undoped_conductivity_over_relaxation_time_1e18_per_ohm_m_s": {"600 K": 0.00045, "900 K": 0.02}, "undoped_conductivity_over_relaxation_time_by_axis_1e18_per_ohm_m_s": {"a": {"600 K": 0.00043, "900 K": 0.019}, "b": {"600 K": 0.00039, "900 K": 0.018}, "c": {"600 K": 0.00053, "900 K": 0.024}}, "undoped_carriers_of_each_sign_per_cm3": {"600 K": 2500000000000000.0, "900 K": 1.3e+17}, "fermi_level_below_the_valence_band_top_eV": {"300 K": [-0.1, -0.04, 0.03, 0.15], "600 K": [-0.28, -0.16, -0.03, 0.12], "900 K": [-0.48, -0.31, -0.12, 0.08]}, "conductivity_mass_in_electron_masses": {"300 K": [1.2, 1.2, 1.3, 1.7], "600 K": [1.6, 1.6, 1.7, 2.1], "900 K": [2.2, 2.2, 2.2, 2.6]}, "seebeck_mass_in_electron_masses": {"300 K": [1.8, 1.8, 1.9, 2.3], "600 K": [2.1, 2.2, 2.2, 2.4], "900 K": [2.4, 2.4, 2.4, 2.5]}, "highest_power_factor_over_relaxation_time_1e10_W_per_m_K2_s": {"300 K": 9.4, "600 K": 22, "900 K": 31}, "doping_at_that_power_factor_per_cm3": {"300 K": 4e+20, "600 K": 6e+20, "900 K": 1e+21}, "seebeck_coefficient_at_that_power_factor_microvolt_per_K": {"300 K": 112, "600 K": 155, "900 K": 172}, "gap_of_these_bands_eV": 0.97}, "structure": {"cell": {"a": 7.796, "b": 6.621, "c": 6.456}, "sites": [["Ag", "2a", 0, 0.148, 0], ["Hg", "4b", 0.2432, 0.2992, 0.4694], ["B", "2a", 0, 0.8108, 0.4944], ["S", "2a", 0, 0.0816, 0.6084], ["S", "2a", 0, 0.8099, 0.1947], ["S", "4b", 0.2088, 0.6784, 0.5848]], "relaxed_in": "r²SCAN", "starting_structure": "a calculated one from the Alexandria database"}, "ground_state": {"method": "r²SCAN", "program": "dft", "energy_above_hull_meV_per_atom": 29, "magnetic_order": "none"}, "notes_on_the_results": {"notes": ["The undoped crystal's own electrons and holes change the coefficient by 10 μV/K or more up to 10¹⁸ per cm³ at 900 K, and the second set's often at heavier doping and lower temperature too. Those values hang on the gap, and on giving electrons and holes the same relaxation time. r²SCAN usually makes a gap too narrow. HSE06 gives these bands a gap of 1.63 eV.", "The bands have a gap of 0.97 eV, against a gap of 0.99 eV without spin–orbit coupling.", "Within 0.3 eV of their top, the valence bands have maxima at Γ (one valley), at Γ (one valley, 0.06 eV lower), at the zone-boundary point k = (0, 0.5, 0) (one valley, 0.14 eV lower), at a point near k = (0.5, 0.23, 0) (2 valleys, 0.19 eV lower) and further off at other points. Here k is in the reciprocal axes of the conventional cell. Valleys with a barrier of under 15 meV between them count as one.", "The undoped values hang on the gap, and the coefficient above all on the assumption that electrons and holes have the same relaxation time. At 600 K they hold only for a perfect crystal, since a real one's defects can outnumber so few carriers. At 600 K the coefficient can be tens of μV/K off, since the sums count no state over 18 kT from the Fermi level. At 300 K the gap is too wide for the sums to give them.", "The highest power factor is sought among the dopings of 10¹⁷ to 10²¹ per cm³ that give the coefficient the carriers' own sign, and leave the Fermi level within 0.5 eV of the gap. At 900 K it is still rising at one of those limits."]}, "run_times": {"this_property": ["r²SCAN+SOC single point with band energies, 4 runs (16 atoms, 72 k-points): from 59 s (bands at 23 k-points) to 89 s (bands at 87 k-points) on 16 vCPUs (Intel Xeon), summing to 4.9 min.", "BoltzTraP2, band interpolation and Boltzmann transport (16 atoms, 20 bands, 143 irreducible k-points): 8 s on 4 vCPUs (AMD EPYC).", "BoltzTraP2, band interpolation and search for valleys (16 atoms, 20 bands, 143 irreducible k-points): 6 s on 4 vCPUs (AMD EPYC).", "Together these used 80 vCPU-minutes."]}}